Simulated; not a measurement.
{"material": "CoSi₂ on ZnS(110)", "family": "semiconductors under one contact", "design": {"semiconductor": "ZnS", "face": "(110)", "contact": "CoSi2"}, "name": "CoSi₂ on ZnS(110)", "semiconductor": "ZnS", "semiconductor_face": "(110)", "contact": "CoSi2", "contact_structure": "fluorite type", "contact_space_group": "Fm-3m", "spin": "none, so any magnetic order is left out", "terminating_element": null, "segregated_element": null, "method": "Periodic cells of alternating semiconductor and contact, each with two interfaces and its own orientation of the contact, which takes the strain. The learned potential PET-MAD chose each cell's endings and arrangement. Our DFT code then relaxed all but the semiconductor's middle in r²SCAN (PAW, 480 eV). A barrier joins r²SCAN's Fermi level to the bulk's HSE06 band edges through the electrostatic potential in that middle, with spin–orbit coupling in the valence edge. It and the interface energy are means of the cell's two interfaces. The interface energy is against the bulk semiconductor and the strained contact, whose strain energy is the learned potential's, at the chemical potentials given, which are in the middle of any range that is left free, and against the pure element for any added atoms. That with no reservoir has each cell at the potentials that favour it least, of those that the two crystals allow. A relaxation has settled once its forces are under 0.12 eV/Å and the next step promises under 0.03 eV, or once they are under 0.35 eV/Å and two steps have gained under 0.03 eV.", "check_against_measurements": {"summary": "The calculated electron barriers were compared with 84 published values, for cleanly laid metals and a few silicides on 16 semiconductors, and their difference between two semiconductors under one contact was 0.42 eV off (root mean square), or 0.38 eV without two partly finished cases. Diamond, SiC, GaN and ZnO were then set aside, as their barriers had been 0.6 to 1.2 eV off in separate checks of changing the contact, and on the other eleven it was 0.30 eV off, against 0.58 eV for predicting none, with barriers that were 0.16 eV too low on average, and nearly 0.4 eV on ZnS, ZnTe and CdTe. The difference between two contacts on one III–V crystal was worse than predicting none, and so was that between two nitrides or other such compounds on Si or Ge. On Ge, counting a later comparison, six of the seven contacts that were calculated under 0.35 eV measure 0.49 to 0.60. The ordered alloys, InAs, GaSb, AlSb, AlP, BP, BAs, BeTe, CdSe, the polar faces of CdS, compound contacts on any of these but Si and Ge, hole barriers, interface energies and the effect of changing the face are unchecked.", "properties": {"electron barrier": {"bar": "missed, with an error in a change of 0.42 eV, against a bar of 0.40 and 1.50 for predicting no change, once two partly finished cases are counted", "least_change_taken_as_resolved": "0.45 eV"}}, "failed": {"a barrier's change between two contacts on one III–V crystal": "an error in a change of 0.22 eV, against a bar of 0.40 and 0.17 for predicting no change", "a barrier's change between two nitrides or other such compounds on Si or Ge": "an error in a change of 0.36 eV, against a bar of 0.40 and 0.26 for predicting no change"}}, "notes": ["every interface is clean and at 0 K; the search lets the outer 3 to 4 Å of each crystal mix, which for a reactive metal can take up most or all of the contact, as that may be only 11 Å thick", "the search is short and can miss the lowest arrangement, and the barriers have no image lowering or band bending", "the k-mesh is shifted to leave out the zone's centre, so states at a band's very edge aren't sampled; a negative barrier means that the Fermi level lies in the band, and its size is rough", "VASP supplied the band edges' small steps from the k-mesh to the true extrema, and the spin–orbit shift"], "caution": "Some of these results are doubtful; see the notes after them.", "electron_barrier_eV": 1.52, "hole_barrier_eV": 1.84, "hse06_band_gap_eV": 3.36, "interface_energy_J_per_m2": 1.61, "interface_energy_with_no_reservoir_J_per_m2": 2.05, "values_are": "means over the cells", "cells_without_a_result": 0, "barrier_standard_error_eV": 0.11, "barrier_standard_error_is": "from the difference between a cell's two interfaces", "chemical_potentials_against_the_elements_eV": {"Zn": -0.98, "S": -0.98, "Co": -0.62, "Si": -0.31}, "cells": [{"contact_face": "(110)", "contact_strains_percent": [1.4, 1.4], "area_angstrom2": 41.1, "formula": "Co15S30Si28Zn29", "electron_barrier_eV": 1.36, "hole_barrier_eV": 2.0, "interface_energy_J_per_m2": 1.4, "rough_electron_barriers_at_the_semiconductors_upper_and_lower_faces_from_the_field_in_its_middle_eV": [1.68, 1.04], "k_mesh": [4, 4, 1], "largest_force_eV_per_angstrom": 0.1, "relaxation_settled": true, "thickest_mixed_layer_angstrom": 0.0, "contact_atoms": 43, "contact_atoms_over_3.6_angstrom_from_the_semiconductors": 28, "structure_from_the_learned_potential": {"lattice_angstrom": [[3.81, 5.388, 0.0], [-3.81, 5.388, 0.0], [0.384, -0.031, 41.556]], "species": ["Si", "Si", "Si", "Si", "Co", "Co", "Si", "Si", "Si", "Si", "Co", "Co", "Zn", "Zn", "S", "S", "Zn", "Zn", "S", "S", "S", "S", "Zn", "Zn", "Zn", "Zn", "S", "S", "S", "S", "Zn", "Zn", "S", "S", "Zn", "Zn", "S", "S", "Zn", "Zn", "S", "S", "Zn", "Zn", "S", "S", "Zn", "Zn", "S", "S", "Zn", "Zn", "S", "S", "Zn", "Zn", "S", "S", "Zn", "Zn", "Zn", "S", "Zn", "S", "Zn", "S", "Zn", "S", "Zn", "S", "S", "Co", "Co", "Si", "Si", "Co", "Si", "Si", "Co", "Co", "Si", "Si", "Si", "Si", "Co", "Co", "Si", "Si", "Si", "Si", "Co", "Co", "Si", "Si", "Si", "Si", "Co", "Co", "Si", "Si", "Si", "Si"], "cartesian_positions_angstrom": [[0.767, 7.004, -17.108], [0.767, 1.617, -17.11], [0.732, 9.707, -17.077], [0.732, 4.32, -17.078], [2.647, 5.669, -17.038], [-1.164, 5.669, -17.041], [2.66, 7.113, -15.359], [-1.15, 7.113, -15.36], [2.644, 4.228, -15.312], [-1.166, 4.229, -15.313], [0.724, 8.356, -15.163], [0.724, 2.968, -15.164], [0.515, 10.2, -13.552], [0.514, 4.812, -13.552], [-2.378, 6.973, -13.487], [1.432, 6.973, -13.486], [-1.909, 8.099, -11.42], [1.901, 8.099, -11.42], [-0.012, 4.053, -11.409], [-0.012, 9.441, -11.409], [1.91, 6.741, -9.548], [-1.9, 6.741, -9.549], [0.005, 10.791, -9.511], [0.005, 5.403, -9.511], [1.905, 8.088, -7.622], [-1.904, 8.088, -7.622], [0.001, 9.435, -7.623], [0.001, 4.047, -7.623], [-1.905, 6.738, -5.727], [1.905, 6.738, -5.726], [-3.81, 5.388, -5.7], [0.0, 5.388, -5.7], [0.0, 9.429, -3.81], [0.0, 4.041, -3.81], [1.905, 2.694, -3.81], [1.905, 8.082, -3.81], [-1.905, 6.735, -1.905], [1.905, 6.735, -1.905], [0.0, 0.0, -1.905], [0.0, 5.388, -1.905], [0.0, 9.429, 0.0], [0.0, 4.041, 0.0], [-1.905, 8.082, 0.0], [-1.905, 2.694, 0.0], [-1.905, 6.735, 1.905], [1.905, 6.735, 1.905], [-3.81, 5.388, 1.905], [0.0, 5.388, 1.905], [0.0, 9.429, 3.81], [0.0, 4.041, 3.81], [1.905, 2.694, 3.81], [-1.905, 2.694, 3.81], [-1.908, 6.724, 5.705], [1.904, 6.743, 5.721], [-3.819, 5.383, 5.723], [0.004, 5.388, 5.712], [0.01, 4.037, 7.615], [-0.018, 9.431, 7.634], [1.896, 8.096, 7.629], [-1.905, 8.062, 7.61], [0.038, 5.414, 9.498], [-1.921, 6.663, 9.492], [-0.048, 10.716, 9.604], [1.913, 6.779, 9.558], [-1.82, 8.115, 11.24], [0.044, 4.024, 11.376], [1.828, 8.243, 11.378], [-0.067, 9.51, 11.557], [0.859, 4.771, 13.398], [1.7, 6.971, 13.426], [-1.956, 6.818, 13.469], [1.131, 2.95, 15.048], [1.114, 8.364, 15.18], [-0.781, 9.601, 15.202], [-0.8, 1.672, 15.205], [-2.779, 5.673, 15.252], [-0.723, 7.12, 15.248], [-0.758, 4.169, 15.286], [-0.782, 5.659, 16.953], [3.038, 5.637, 16.983], [1.132, 4.303, 17.008], [1.16, 6.97, 17.052], [-2.688, 4.236, 17.102], [-2.651, 7.053, 17.112], [1.127, 2.984, 18.888], [1.133, 8.318, 18.904], [-0.778, 4.298, 18.896], [-0.769, 9.682, 18.904], [-0.772, 1.615, 18.902], [-0.773, 7.008, 18.899], [3.042, 5.646, 20.754], [-0.781, 5.648, 20.746], [1.135, 6.965, 20.774], [-2.678, 6.983, 20.755], [1.133, 4.328, 20.768], [-2.678, 4.318, 20.763], [1.13, 2.953, 22.624], [1.13, 8.336, 22.626], [-0.776, 4.284, 22.604], [-0.772, 9.67, 22.607], [-0.772, 1.618, 22.613], [-0.776, 7.006, 22.61]]}, "structure_relaxed_in_r2scan": {"lattice_angstrom": [[3.81, 5.388, 0.0], [-3.81, 5.388, 0.0], [0.394, -0.035, 41.559]], "species": ["Si", "Si", "Si", "Si", "Co", "Co", "Si", "Si", "Si", "Si", "Co", "Co", "Zn", "Zn", "S", "S", "Zn", "Zn", "S", "S", "S", "S", "Zn", "Zn", "Zn", "Zn", "S", "S", "S", "S", "Zn", "Zn", "S", "S", "Zn", "Zn", "S", "S", "Zn", "Zn", "S", "S", "Zn", "Zn", "S", "S", "Zn", "Zn", "S", "S", "Zn", "Zn", "S", "S", "Zn", "Zn", "S", "S", "Zn", "Zn", "Zn", "S", "Zn", "S", "Zn", "S", "Zn", "S", "Zn", "S", "S", "Co", "Co", "Si", "Si", "Co", "Si", "Si", "Co", "Co", "Si", "Si", "Si", "Si", "Co", "Co", "Si", "Si", "Si", "Si", "Co", "Co", "Si", "Si", "Si", "Si", "Co", "Co", "Si", "Si", "Si", "Si"], "cartesian_positions_angstrom": [[0.739, 7.015, -17.106], [0.74, 1.631, -17.107], [0.705, 9.716, -17.083], [0.706, 4.329, -17.084], [2.629, 5.685, -17.025], [-1.186, 5.683, -17.025], [2.624, 7.147, -15.355], [-1.187, 7.146, -15.355], [2.611, 4.255, -15.29], [-1.2, 4.255, -15.289], [0.688, 8.372, -15.192], [0.688, 2.987, -15.19], [0.557, 10.166, -13.544], [0.556, 4.78, -13.543], [-2.368, 6.951, -13.466], [1.444, 6.951, -13.464], [-1.886, 8.081, -11.424], [1.925, 8.081, -11.423], [0.012, 4.042, -11.397], [0.012, 9.429, -11.397], [1.929, 6.733, -9.534], [-1.881, 6.733, -9.535], [0.024, 10.785, -9.514], [0.025, 5.397, -9.513], [1.915, 8.085, -7.624], [-1.895, 8.085, -7.624], [0.011, 9.433, -7.619], [0.011, 4.045, -7.619], [-1.9, 6.738, -5.722], [1.91, 6.737, -5.722], [-3.805, 5.388, -5.709], [0.005, 5.388, -5.708], [0.0, 9.429, -3.81], [0.0, 4.041, -3.81], [1.905, 2.694, -3.81], [1.905, 8.082, -3.81], [-1.905, 6.735, -1.905], [1.905, 6.735, -1.905], [0.0, 0.0, -1.905], [0.0, 5.388, -1.905], [0.0, 9.429, 0.0], [0.0, 4.041, 0.0], [-1.905, 8.082, 0.0], [-1.905, 2.694, 0.0], [-1.905, 6.735, 1.905], [1.905, 6.735, 1.905], [-3.81, 5.388, 1.905], [0.0, 5.388, 1.905], [0.0, 9.429, 3.81], [0.0, 4.041, 3.81], [1.905, 2.694, 3.81], [-1.905, 2.694, 3.81], [-1.906, 6.724, 5.699], [1.905, 6.743, 5.718], [-3.817, 5.381, 5.728], [0.006, 5.387, 5.718], [0.014, 4.037, 7.612], [-0.014, 9.429, 7.629], [1.901, 8.094, 7.628], [-1.902, 8.062, 7.606], [0.045, 5.41, 9.503], [-1.913, 6.66, 9.476], [-0.043, 10.719, 9.598], [1.916, 6.776, 9.547], [-1.813, 8.099, 11.242], [0.048, 4.02, 11.375], [1.834, 8.233, 11.383], [-0.058, 9.51, 11.538], [0.906, 4.735, 13.395], [1.685, 6.949, 13.397], [-1.927, 6.816, 13.427], [1.117, 2.941, 15.046], [1.115, 8.356, 15.238], [-0.78, 9.605, 15.246], [-0.82, 1.661, 15.173], [-2.791, 5.726, 15.2], [-0.734, 7.127, 15.239], [-0.768, 4.162, 15.313], [-0.772, 5.667, 16.952], [3.049, 5.653, 16.995], [1.133, 4.308, 17.019], [1.158, 6.984, 17.076], [-2.692, 4.261, 17.099], [-2.657, 7.034, 17.113], [1.127, 2.988, 18.892], [1.136, 8.341, 18.926], [-0.774, 4.299, 18.889], [-0.777, 9.675, 18.897], [-0.775, 1.626, 18.906], [-0.771, 7.014, 18.893], [3.034, 5.64, 20.75], [-0.779, 5.648, 20.744], [1.132, 6.96, 20.773], [-2.68, 6.984, 20.756], [1.118, 4.34, 20.771], [-2.683, 4.344, 20.773], [1.118, 2.956, 22.616], [1.119, 8.34, 22.617], [-0.783, 4.291, 22.62], [-0.781, 9.676, 22.629], [-0.788, 1.618, 22.624], [-0.79, 7.005, 22.626]]}}, {"contact_face": "(110)", "contact_strains_percent": [1.4, 1.4], "area_angstrom2": 61.6, "formula": "Co21S42Si43Zn40", "electron_barrier_eV": 1.51, "hole_barrier_eV": 1.85, "interface_energy_J_per_m2": 1.63, "rough_electron_barriers_at_the_semiconductors_upper_and_lower_faces_from_the_field_in_its_middle_eV": [1.43, 1.58], "k_mesh": [4, 4, 1], "largest_force_eV_per_angstrom": 0.091, "relaxation_settled": true, "thickest_mixed_layer_angstrom": 0.2, "contact_atoms": 64, "contact_atoms_over_3.6_angstrom_from_the_semiconductors": 47, "structure_from_the_learned_potential": {"lattice_angstrom": [[3.81, 5.388, 0.0], [-7.62, 5.388, 0.0], [3.058, -0.979, 40.002]], "species": ["Co", "Si", "Si", "Si", "Co", "Si", "Si", "Si", "Co", "Si", "Si", "Si", "Si", "Si", "Si", "Co", "Co", "Co", "S", "Zn", "Si", "S", "S", "S", "S", "Zn", "S", "Zn", "Zn", "Zn", "Zn", "Zn", "S", "S", "S", "S", "S", "S", "Zn", "Zn", "Zn", "S", "S", "S", "Zn", "Zn", "Zn", "S", "S", "S", "Zn", "Zn", "Zn", "S", "S", "S", "Zn", "Zn", "Zn", "S", "S", "S", "Zn", "Zn", "Zn", "S", "S", "S", "Zn", "Zn", "Zn", "S", "S", "S", "Zn", "Zn", "Zn", "S", "S", "S", "Zn", "Zn", "Zn", "Zn", "Zn", "Zn", "S", "S", "S", "S", "Zn", "S", "S", "Zn", "Zn", "S", "Zn", "S", "Zn", "Zn", "S", "Co", "Co", "Si", "Si", "Si", "Si", "Co", "Si", "Si", "Co", "Si", "Si", "Co", "Si", "Si", "Si", "Si", "Co", "Co", "Co", "Co", "Si", "Si", "Si", "Si", "Si", "Si", "Co", "Co", "Co", "Si", "Si", "Si", "Si", "Si", "Si", "Co", "Co", "Co", "Si", "Si", "Si", "Si", "Si", "Si"], "cartesian_positions_angstrom": [[-5.228, 7.578, -15.408], [-0.748, 7.188, -15.29], [-3.275, 6.284, -15.316], [-5.863, 5.364, -15.271], [-3.894, 4.046, -15.255], [3.045, 4.444, -15.256], [0.521, 3.57, -15.234], [-2.004, 2.679, -15.221], [1.148, 5.814, -15.147], [-1.416, 8.991, -13.575], [-3.987, 7.972, -13.589], [2.559, 6.343, -13.489], [-2.565, 4.556, -13.505], [-6.424, 7.083, -13.511], [-0.2, 5.46, -13.372], [-0.712, 3.134, -13.368], [-2.051, 6.783, -13.371], [-3.333, 10.217, -13.349], [0.246, 4.207, -11.572], [-5.512, 8.123, -11.433], [-1.948, 7.778, -11.393], [-4.009, 3.769, -11.381], [-3.528, 9.431, -11.226], [1.931, 6.79, -9.661], [-5.692, 6.812, -9.532], [-3.943, 5.307, -9.58], [-1.947, 6.664, -9.492], [0.122, 5.424, -9.506], [3.79, 5.528, -9.387], [-1.899, 2.617, -7.724], [-5.702, 8.123, -7.598], [-1.911, 8.105, -7.566], [-0.018, 4.038, -7.647], [-3.804, 4.021, -7.652], [-3.79, 9.455, -7.58], [-1.904, 6.713, -5.716], [-5.707, 6.742, -5.72], [-1.912, 1.365, -5.732], [-3.817, 5.371, -5.726], [-7.627, 5.417, -5.682], [0.016, 5.374, -5.725], [-3.81, 4.041, -3.81], [-3.81, 9.429, -3.81], [0.0, 4.041, -3.81], [-1.905, 8.082, -3.81], [-5.715, 8.082, -3.81], [-1.905, 2.694, -3.81], [-1.905, 6.735, -1.905], [-5.715, 6.735, -1.905], [-1.905, 1.347, -1.905], [-3.81, 5.388, -1.905], [-3.81, 10.776, -1.905], [0.0, 5.388, -1.905], [-3.81, 4.041, 0.0], [-3.81, 9.429, 0.0], [0.0, 4.041, 0.0], [-1.905, 8.082, 0.0], [-5.715, 8.082, 0.0], [-1.905, 2.694, 0.0], [-1.905, 6.735, 1.905], [-5.715, 6.735, 1.905], [-1.905, 1.347, 1.905], [-3.81, 5.388, 1.905], [-7.62, 5.388, 1.905], [0.0, 5.388, 1.905], [-3.81, 4.041, 3.81], [-3.81, 9.429, 3.81], [0.0, 4.041, 3.81], [-1.905, 8.082, 3.81], [-5.715, 8.082, 3.81], [-1.905, 2.694, 3.81], [-1.906, 6.734, 5.721], [-5.711, 6.734, 5.713], [-1.906, 1.341, 5.722], [-3.808, 5.385, 5.707], [-7.616, 5.388, 5.708], [-0.004, 5.384, 5.71], [-3.807, 4.029, 7.611], [-3.801, 9.439, 7.626], [-0.008, 4.033, 7.622], [-5.707, 8.091, 7.604], [-1.907, 8.076, 7.626], [-1.907, 2.673, 7.634], [-3.812, 5.389, 9.497], [-3.772, 10.782, 9.532], [-0.03, 5.379, 9.522], [-5.694, 6.758, 9.517], [1.902, 6.689, 9.548], [-1.919, 6.74, 9.553], [-3.803, 3.988, 11.376], [-5.667, 8.15, 11.387], [-0.026, 3.991, 11.412], [-3.775, 9.497, 11.478], [-1.937, 2.64, 11.433], [-1.919, 8.092, 11.458], [-5.583, 6.826, 13.251], [-3.856, 5.139, 13.349], [-1.87, 6.676, 13.346], [-7.44, 5.404, 13.416], [-0.132, 5.078, 13.404], [-1.776, 1.423, 13.515], [1.08, 5.78, 15.349], [-5.362, 7.503, 15.396], [-2.235, 2.699, 15.405], [-0.825, 7.184, 15.445], [0.508, 3.603, 15.466], [2.983, 4.339, 15.527], [-4.055, 3.987, 15.522], [-5.981, 5.215, 15.597], [-3.545, 6.148, 15.651], [-0.855, 3.058, 17.172], [-0.215, 5.308, 17.223], [2.32, 6.214, 17.242], [-2.121, 6.651, 17.24], [1.024, 1.678, 17.278], [-4.077, 7.994, 17.294], [-1.537, 8.882, 17.338], [-2.747, 4.412, 17.337], [-3.451, 10.21, 17.419], [1.03, 5.752, 19.103], [-4.027, 3.941, 19.176], [-5.334, 7.521, 19.158], [2.884, 4.372, 19.225], [-2.135, 2.594, 19.114], [-3.425, 6.186, 19.139], [-5.921, 5.29, 19.208], [0.407, 3.506, 19.115], [-0.844, 7.101, 19.144], [-2.148, 6.636, 20.979], [-3.416, 10.222, 21.067], [-0.866, 3.056, 20.975], [-0.248, 5.295, 20.978], [-1.532, 8.869, 21.016], [1.009, 1.686, 21.026], [2.332, 6.205, 20.982], [-2.751, 4.401, 21.019], [-4.038, 7.988, 21.021], [-5.331, 7.536, 22.895], [1.064, 5.75, 22.828], [-4.061, 3.926, 22.877], [-3.478, 6.166, 22.799], [2.932, 4.378, 22.913], [-2.141, 2.601, 22.849], [-0.829, 7.087, 22.818], [-5.951, 5.292, 22.916], [0.425, 3.513, 22.836]]}, "structure_relaxed_in_r2scan": {"lattice_angstrom": [[3.81, 5.388, 0.0], [-7.62, 5.388, 0.0], [3.088, -0.995, 40.055]], "species": ["Co", "Si", "Si", "Si", "Co", "Si", "Si", "Si", "Co", "Si", "Si", "Si", "Si", "Si", "Si", "Co", "Co", "Co", "S", "Zn", "Si", "S", "S", "S", "S", "Zn", "S", "Zn", "Zn", "Zn", "Zn", "Zn", "S", "S", "S", "S", "S", "S", "Zn", "Zn", "Zn", "S", "S", "S", "Zn", "Zn", "Zn", "S", "S", "S", "Zn", "Zn", "Zn", "S", "S", "S", "Zn", "Zn", "Zn", "S", "S", "S", "Zn", "Zn", "Zn", "S", "S", "S", "Zn", "Zn", "Zn", "S", "S", "S", "Zn", "Zn", "Zn", "S", "S", "S", "Zn", "Zn", "Zn", "Zn", "Zn", "Zn", "S", "S", "S", "S", "Zn", "S", "S", "Zn", "Zn", "S", "Zn", "S", "Zn", "Zn", "S", "Co", "Co", "Si", "Si", "Si", "Si", "Co", "Si", "Si", "Co", "Si", "Si", "Co", "Si", "Si", "Si", "Si", "Co", "Co", "Co", "Co", "Si", "Si", "Si", "Si", "Si", "Si", "Co", "Co", "Co", "Si", "Si", "Si", "Si", "Si", "Si", "Co", "Co", "Co", "Si", "Si", "Si", "Si", "Si", "Si"], "cartesian_positions_angstrom": [[-5.247, 7.565, -15.418], [-0.78, 7.181, -15.311], [-3.292, 6.28, -15.324], [-5.896, 5.349, -15.283], [-3.921, 4.04, -15.267], [3.033, 4.441, -15.272], [0.495, 3.538, -15.268], [-2.009, 2.692, -15.249], [1.108, 5.814, -15.168], [-1.459, 8.983, -13.611], [-4.016, 7.959, -13.597], [2.522, 6.309, -13.513], [-2.581, 4.528, -13.505], [-6.438, 7.065, -13.495], [-0.221, 5.459, -13.363], [-0.71, 3.11, -13.397], [-2.055, 6.788, -13.37], [-3.352, 10.21, -13.367], [0.256, 4.218, -11.563], [-5.488, 8.122, -11.435], [-1.908, 7.798, -11.389], [-3.953, 3.767, -11.341], [-3.49, 9.426, -11.192], [1.953, 6.795, -9.648], [-5.673, 6.822, -9.504], [-3.931, 5.306, -9.58], [-1.93, 6.67, -9.486], [0.138, 5.432, -9.513], [3.813, 5.53, -9.392], [-1.888, 2.624, -7.721], [-5.691, 8.136, -7.59], [-1.902, 8.113, -7.571], [-0.005, 4.046, -7.644], [-3.795, 4.025, -7.633], [-3.782, 9.46, -7.567], [-1.9, 6.721, -5.712], [-5.703, 6.746, -5.711], [-1.908, 1.366, -5.724], [-3.812, 5.377, -5.728], [-7.623, 5.422, -5.683], [0.018, 5.379, -5.731], [-3.81, 4.041, -3.81], [-3.81, 9.429, -3.81], [0.0, 4.041, -3.81], [-1.905, 8.082, -3.81], [-5.715, 8.082, -3.81], [-1.905, 2.694, -3.81], [-1.905, 6.735, -1.905], [-5.715, 6.735, -1.905], [-1.905, 1.347, -1.905], [-3.81, 5.388, -1.905], [-3.81, 10.776, -1.905], [0.0, 5.388, -1.905], [-3.81, 4.041, 0.0], [-3.81, 9.429, 0.0], [0.0, 4.041, 0.0], [-1.905, 8.082, 0.0], [-5.715, 8.082, 0.0], [-1.905, 2.694, 0.0], [-1.905, 6.735, 1.905], [-5.715, 6.735, 1.905], [-1.905, 1.347, 1.905], [-3.81, 5.388, 1.905], [-7.62, 5.388, 1.905], [0.0, 5.388, 1.905], [-3.81, 4.041, 3.81], [-3.81, 9.429, 3.81], [0.0, 4.041, 3.81], [-1.905, 8.082, 3.81], [-5.715, 8.082, 3.81], [-1.905, 2.694, 3.81], [-1.902, 6.736, 5.716], [-5.708, 6.737, 5.707], [-1.903, 1.344, 5.718], [-3.805, 5.387, 5.71], [-7.613, 5.392, 5.711], [-0.001, 5.386, 5.713], [-3.799, 4.035, 7.608], [-3.794, 9.443, 7.618], [-0.002, 4.037, 7.616], [-5.7, 8.098, 7.598], [-1.9, 8.085, 7.621], [-1.9, 2.68, 7.633], [-3.797, 5.402, 9.495], [-3.76, 10.795, 9.524], [-0.02, 5.394, 9.513], [-5.68, 6.763, 9.494], [1.914, 6.699, 9.535], [-1.904, 6.752, 9.535], [-3.772, 4.007, 11.359], [-5.648, 8.151, 11.378], [-0.005, 3.993, 11.377], [-3.758, 9.501, 11.446], [-1.924, 2.642, 11.433], [-1.893, 8.112, 11.446], [-5.548, 6.813, 13.204], [-3.783, 5.149, 13.349], [-1.804, 6.708, 13.308], [-7.404, 5.388, 13.414], [-0.104, 5.064, 13.387], [-1.733, 1.454, 13.495], [1.072, 5.756, 15.354], [-5.377, 7.502, 15.4], [-2.262, 2.673, 15.396], [-0.849, 7.163, 15.433], [0.463, 3.584, 15.459], [2.978, 4.314, 15.51], [-4.065, 3.983, 15.508], [-5.988, 5.196, 15.609], [-3.585, 6.133, 15.656], [-0.881, 3.041, 17.174], [-0.214, 5.309, 17.23], [2.294, 6.174, 17.252], [-2.148, 6.636, 17.233], [1.032, 1.678, 17.299], [-4.108, 7.981, 17.291], [-1.519, 8.876, 17.341], [-2.787, 4.383, 17.359], [-3.455, 10.193, 17.414], [1.012, 5.748, 19.126], [-4.044, 3.936, 19.205], [-5.342, 7.533, 19.166], [2.888, 4.395, 19.241], [-2.136, 2.598, 19.116], [-3.434, 6.198, 19.15], [-5.954, 5.276, 19.212], [0.386, 3.486, 19.112], [-0.874, 7.076, 19.135], [-2.15, 6.637, 20.997], [-3.42, 10.23, 21.098], [-0.877, 3.055, 21.0], [-0.243, 5.307, 21.014], [-1.532, 8.889, 21.05], [1.014, 1.707, 21.042], [2.311, 6.186, 21.006], [-2.767, 4.379, 21.037], [-4.059, 7.971, 21.029], [-5.33, 7.534, 22.915], [1.06, 5.737, 22.871], [-4.054, 3.931, 22.914], [-3.47, 6.186, 22.84], [2.936, 4.384, 22.954], [-2.139, 2.6, 22.893], [-0.84, 7.064, 22.843], [-5.948, 5.272, 22.949], [0.408, 3.489, 22.879]]}}, {"contact_face": "(100)", "contact_strains_percent": [1.4, -4.4], "area_angstrom2": 82.1, "formula": "Co36S56Si61Zn52", "electron_barrier_eV": 1.69, "hole_barrier_eV": 1.67, "interface_energy_J_per_m2": 1.79, "rough_electron_barriers_at_the_semiconductors_upper_and_lower_faces_from_the_field_in_its_middle_eV": [1.75, 1.62], "k_mesh": [4, 4, 1], "largest_force_eV_per_angstrom": 0.107, "relaxation_settled": true, "thickest_mixed_layer_angstrom": 0.0, "contact_atoms": 97, "contact_atoms_over_3.6_angstrom_from_the_semiconductors": 66, "structure_from_the_learned_potential": {"lattice_angstrom": [[7.62, 0.0, 0.0], [0.0, 10.776, 0.0], [1.906, 1.846, 40.634]], "species": ["Co", "Co", "Co", "Co", "Co", "Co", "Si", "Si", "Si", "Si", "Si", "Si", "Si", "Si", "Si", "Si", "Si", "Si", "Co", "Co", "Co", "Co", "Co", "Co", "Si", "S", "S", "Zn", "Zn", "Zn", "S", "S", "S", "S", "Zn", "Zn", "Zn", "Zn", "S", "S", "Zn", "Zn", "S", "S", "S", "S", "Zn", "Zn", "Zn", "Zn", "Zn", "Zn", "S", "S", "S", "S", "S", "S", "S", "S", "Zn", "Zn", "Zn", "Zn", "S", "S", "S", "S", "Zn", "Zn", "Zn", "Zn", "S", "S", "S", "S", "Zn", "Zn", "Zn", "Zn", "S", "S", "S", "S", "Zn", "Zn", "Zn", "Zn", "S", "S", "S", "S", "Zn", "Zn", "Zn", "Zn", "S", "S", "S", "S", "Zn", "Zn", "Zn", "Zn", "S", "S", "S", "S", "Zn", "Zn", "Zn", "Zn", "S", "S", "S", "S", "Zn", "Zn", "Zn", "Zn", "Zn", "Zn", "Zn", "S", "S", "Zn", "S", "S", "S", "S", "Zn", "S", "S", "Co", "Co", "Co", "Co", "Co", "Co", "Si", "Si", "Si", "Si", "Si", "Si", "Si", "Si", "Si", "Si", "Si", "Si", "Co", "Co", "Co", "Co", "Co", "Co", "Si", "Si", "Si", "Si", "Si", "Si", "Si", "Si", "Si", "Si", "Si", "Si", "Co", "Co", "Co", "Co", "Co", "Co", "Si", "Si", "Si", "Si", "Si", "Si", "Si", "Si", "Si", "Si", "Si", "Si", "Co", "Co", "Co", "Co", "Co", "Co", "Si", "Si", "Si", "Si", "Si", "Si", "Si", "Si", "Si", "Si", "Si", "Si"], "cartesian_positions_angstrom": [[0.0, 4.1, -17.886], [3.81, 4.144, -17.716], [7.62, 0.232, -17.529], [0.0, 7.904, -17.627], [3.81, 0.412, -17.471], [3.811, 7.704, -17.559], [5.736, 4.095, -16.53], [1.887, 4.095, -16.527], [0.001, 5.889, -16.491], [7.623, 2.284, -16.445], [1.898, 7.624, -16.299], [5.726, 7.623, -16.299], [1.898, 0.441, -16.16], [5.725, 0.442, -16.16], [3.811, 9.454, -15.977], [3.812, 2.354, -16.15], [3.81, 5.806, -16.138], [7.622, 9.451, -15.855], [1.692, 2.482, -15.016], [5.931, 2.484, -15.016], [1.653, 5.679, -14.974], [5.964, 5.676, -14.972], [1.943, 9.263, -14.748], [5.678, 9.264, -14.75], [7.618, 4.158, -14.146], [1.922, 7.36, -13.5], [5.702, 7.363, -13.503], [3.812, 5.84, -13.47], [7.622, 10.483, -13.286], [3.813, 10.509, -13.305], [5.723, 1.15, -13.254], [1.903, 1.149, -13.252], [0.003, 3.998, -11.71], [3.812, 4.173, -11.678], [1.948, 2.718, -11.474], [5.676, 2.719, -11.476], [1.886, 8.102, -11.286], [5.734, 8.102, -11.286], [3.81, 9.401, -11.263], [7.62, 9.422, -11.238], [7.62, 5.324, -9.66], [3.81, 5.317, -9.621], [1.901, 6.65, -9.518], [5.72, 6.65, -9.518], [1.924, 1.427, -9.522], [5.698, 1.428, -9.523], [7.621, 10.877, -9.456], [3.812, 10.833, -9.459], [1.898, 8.064, -7.629], [5.725, 8.064, -7.629], [1.909, 2.723, -7.596], [5.712, 2.723, -7.597], [7.62, 4.055, -7.673], [3.81, 4.061, -7.642], [7.621, 9.437, -7.611], [3.811, 9.416, -7.606], [5.719, 6.733, -5.717], [5.715, 1.349, -5.716], [1.902, 6.733, -5.716], [1.906, 1.349, -5.716], [0.0, 0.001, -5.702], [0.0, 5.381, -5.732], [3.81, -0.002, -5.706], [3.81, 5.393, -5.718], [0.0, 9.429, -3.81], [0.0, 4.041, -3.81], [3.81, 9.429, -3.81], [3.81, 4.041, -3.81], [1.905, 2.694, -3.81], [1.905, 8.082, -3.81], [5.715, 2.694, -3.81], [5.715, 8.082, -3.81], [1.905, 1.347, -1.905], [1.905, 6.735, -1.905], [5.715, 1.347, -1.905], [5.715, 6.735, -1.905], [3.81, 5.388, -1.905], [3.81, 0.0, -1.905], [7.62, 5.388, -1.905], [7.62, 0.0, -1.905], [3.81, 4.041, 0.0], [3.81, 9.429, 0.0], [0.0, 4.041, 0.0], [0.0, 9.429, 0.0], [5.715, 8.082, 0.0], [5.715, 2.694, 0.0], [1.905, 8.082, 0.0], [1.905, 2.694, 0.0], [5.715, 6.735, 1.905], [5.715, 1.347, 1.905], [1.905, 6.735, 1.905], [1.905, 1.347, 1.905], [0.0, 0.0, 1.905], [0.0, 5.388, 1.905], [3.81, 0.0, 1.905], [3.81, 5.388, 1.905], [0.0, 9.429, 3.81], [0.0, 4.041, 3.81], [3.81, 9.429, 3.81], [3.81, 4.041, 3.81], [1.905, 2.694, 3.81], [1.905, 8.082, 3.81], [5.715, 2.694, 3.81], [5.715, 8.082, 3.81], [1.89, 1.366, 5.743], [1.904, 6.742, 5.737], [5.73, 1.366, 5.743], [5.716, 6.743, 5.738], [3.811, 5.397, 5.702], [3.81, 0.053, 5.665], [0.0, 5.383, 5.73], [0.0, 0.018, 5.685], [3.809, 3.904, 7.494], [3.811, 9.473, 7.551], [7.621, 9.457, 7.585], [7.619, 4.048, 7.644], [1.908, 8.139, 7.628], [5.714, 8.138, 7.631], [5.761, 2.648, 7.732], [1.856, 2.649, 7.732], [3.813, 0.155, 9.329], [3.809, 5.144, 9.366], [0.003, 10.81, 9.468], [1.947, 6.8, 9.534], [5.664, 6.802, 9.539], [0.001, 5.265, 9.644], [1.888, 1.345, 9.692], [5.737, 1.344, 9.692], [5.692, 4.173, 10.844], [1.926, 4.173, 10.846], [3.806, 7.285, 10.944], [3.805, 9.52, 11.198], [7.615, 9.292, 11.221], [5.702, 2.275, 11.862], [1.911, 2.275, 11.863], [5.72, 6.011, 12.065], [1.892, 6.013, 12.064], [1.888, 9.509, 12.299], [5.722, 9.507, 12.297], [7.619, 2.295, 13.108], [3.81, 2.305, 13.149], [3.808, 6.016, 13.335], [7.62, 6.013, 13.379], [1.907, 4.103, 13.306], [5.718, 4.102, 13.304], [5.713, 0.609, 13.472], [1.91, 0.609, 13.474], [7.618, 9.564, 13.599], [5.726, 7.72, 13.622], [1.896, 7.722, 13.623], [3.809, 9.566, 13.631], [3.811, 4.108, 14.587], [7.623, 4.059, 14.592], [7.618, 0.72, 14.797], [3.812, 0.703, 14.812], [3.81, 7.699, 14.912], [7.62, 7.718, 14.929], [5.717, 4.155, 15.881], [5.718, 0.658, 16.128], [5.714, 7.694, 16.224], [1.908, 4.151, 15.895], [1.906, 0.653, 16.118], [1.911, 7.702, 16.224], [3.811, 5.859, 16.206], [3.811, 2.452, 16.221], [3.81, 9.598, 16.219], [7.624, 5.854, 16.185], [7.623, 2.446, 16.24], [7.622, 9.612, 16.213], [1.908, 2.538, 17.508], [1.904, 9.605, 17.511], [1.904, 5.758, 17.552], [5.714, 2.571, 17.503], [5.715, 9.597, 17.5], [5.719, 5.739, 17.554], [3.817, 2.408, 18.778], [3.817, 9.592, 18.816], [3.811, 5.876, 18.906], [7.619, 2.409, 18.78], [7.618, 9.593, 18.815], [7.625, 5.878, 18.909], [1.907, 4.12, 19.136], [1.908, 0.64, 18.873], [1.906, 7.732, 18.859], [5.717, 4.123, 19.163], [5.717, 0.642, 18.872], [5.718, 7.73, 18.864], [7.597, 0.646, 20.206], [7.62, 7.79, 20.199], [7.62, 4.023, 20.39], [3.835, 0.645, 20.207], [3.811, 7.788, 20.196], [3.811, 4.025, 20.388], [1.908, 0.575, 21.406], [1.907, 7.838, 21.517], [1.908, 3.979, 21.66], [5.718, 0.558, 21.57], [5.717, 7.791, 21.537], [5.718, 4.071, 21.726], [7.596, 2.276, 21.858], [7.601, 9.591, 21.651], [7.578, 5.963, 21.568], [3.838, 2.276, 21.855], [3.835, 9.59, 21.651], [3.858, 5.962, 21.569]]}, "structure_relaxed_in_r2scan": {"lattice_angstrom": [[7.62, 0.0, 0.0], [0.0, 10.776, 0.0], [1.906, 1.941, 40.66]], "species": ["Co", "Co", "Co", "Co", "Co", "Co", "Si", "Si", "Si", "Si", "Si", "Si", "Si", "Si", "Si", "Si", "Si", "Si", "Co", "Co", "Co", "Co", "Co", "Co", "Si", "S", "S", "Zn", "Zn", "Zn", "S", "S", "S", "S", "Zn", "Zn", "Zn", "Zn", "S", "S", "Zn", "Zn", "S", "S", "S", "S", "Zn", "Zn", "Zn", "Zn", "Zn", "Zn", "S", "S", "S", "S", "S", "S", "S", "S", "Zn", "Zn", "Zn", "Zn", "S", "S", "S", "S", "Zn", "Zn", "Zn", "Zn", "S", "S", "S", "S", "Zn", "Zn", "Zn", "Zn", "S", "S", "S", "S", "Zn", "Zn", "Zn", "Zn", "S", "S", "S", "S", "Zn", "Zn", "Zn", "Zn", "S", "S", "S", "S", "Zn", "Zn", "Zn", "Zn", "S", "S", "S", "S", "Zn", "Zn", "Zn", "Zn", "S", "S", "S", "S", "Zn", "Zn", "Zn", "Zn", "Zn", "Zn", "Zn", "S", "S", "Zn", "S", "S", "S", "S", "Zn", "S", "S", "Co", "Co", "Co", "Co", "Co", "Co", "Si", "Si", "Si", "Si", "Si", "Si", "Si", "Si", "Si", "Si", "Si", "Si", "Co", "Co", "Co", "Co", "Co", "Co", "Si", "Si", "Si", "Si", "Si", "Si", "Si", "Si", "Si", "Si", "Si", "Si", "Co", "Co", "Co", "Co", "Co", "Co", "Si", "Si", "Si", "Si", "Si", "Si", "Si", "Si", "Si", "Si", "Si", "Si", "Co", "Co", "Co", "Co", "Co", "Co", "Si", "Si", "Si", "Si", "Si", "Si", "Si", "Si", "Si", "Si", "Si", "Si"], "cartesian_positions_angstrom": [[-0.0, 4.082, -17.89], [3.809, 4.095, -17.718], [7.62, 0.144, -17.61], [0.0, 7.891, -17.519], [3.81, 0.215, -17.568], [3.809, 7.812, -17.46], [5.732, 4.05, -16.513], [1.887, 4.049, -16.512], [-0.0, 5.849, -16.466], [7.62, 2.222, -16.476], [1.892, 7.632, -16.189], [5.727, 7.632, -16.189], [1.899, 0.391, -16.217], [5.72, 0.392, -16.218], [3.81, 9.472, -15.824], [3.81, 2.244, -16.233], [3.81, 5.806, -16.174], [7.62, 9.463, -15.817], [1.698, 2.398, -15.06], [5.921, 2.398, -15.06], [1.68, 5.656, -14.991], [5.94, 5.656, -14.99], [1.911, 9.306, -14.685], [5.709, 9.306, -14.685], [7.62, 4.116, -14.15], [1.904, 7.34, -13.48], [5.716, 7.34, -13.48], [3.81, 5.894, -13.461], [7.62, 10.532, -13.28], [3.81, 10.512, -13.301], [5.704, 1.134, -13.233], [1.916, 1.134, -13.232], [0.0, 4.007, -11.714], [3.81, 4.17, -11.668], [1.945, 2.718, -11.479], [5.675, 2.718, -11.479], [1.889, 8.104, -11.283], [5.73, 8.104, -11.283], [3.81, 9.408, -11.253], [7.62, 9.429, -11.239], [7.62, 5.33, -9.657], [3.81, 5.309, -9.616], [1.902, 6.65, -9.512], [5.718, 6.65, -9.512], [1.922, 1.43, -9.517], [5.698, 1.43, -9.518], [7.62, 10.886, -9.461], [3.81, 10.844, -9.456], [1.896, 8.069, -7.628], [5.724, 8.069, -7.628], [1.908, 2.726, -7.594], [5.712, 2.726, -7.594], [7.62, 4.054, -7.67], [3.81, 4.059, -7.634], [7.62, 9.439, -7.613], [3.81, 9.417, -7.606], [5.719, 6.734, -5.715], [5.715, 1.35, -5.715], [1.901, 6.734, -5.715], [1.905, 1.35, -5.714], [0.0, 0.001, -5.706], [-0.0, 5.383, -5.734], [3.81, -0.002, -5.71], [3.81, 5.396, -5.719], [0.0, 9.429, -3.81], [0.0, 4.041, -3.81], [3.81, 9.429, -3.81], [3.81, 4.041, -3.81], [1.905, 2.694, -3.81], [1.905, 8.082, -3.81], [5.715, 2.694, -3.81], [5.715, 8.082, -3.81], [1.905, 1.347, -1.905], [1.905, 6.735, -1.905], [5.715, 1.347, -1.905], [5.715, 6.735, -1.905], [3.81, 5.388, -1.905], [3.81, 0.0, -1.905], [7.62, 5.388, -1.905], [7.62, 0.0, -1.905], [3.81, 4.041, 0.0], [3.81, 9.429, 0.0], [0.0, 4.041, 0.0], [0.0, 9.429, 0.0], [5.715, 8.082, 0.0], [5.715, 2.694, 0.0], [1.905, 8.082, 0.0], [1.905, 2.694, 0.0], [5.715, 6.735, 1.905], [5.715, 1.347, 1.905], [1.905, 6.735, 1.905], [1.905, 1.347, 1.905], [0.0, 0.0, 1.905], [0.0, 5.388, 1.905], [3.81, 0.0, 1.905], [3.81, 5.388, 1.905], [0.0, 9.429, 3.81], [0.0, 4.041, 3.81], [3.81, 9.429, 3.81], [3.81, 4.041, 3.81], [1.905, 2.694, 3.81], [1.905, 8.082, 3.81], [5.715, 2.694, 3.81], [5.715, 8.082, 3.81], [1.889, 1.367, 5.735], [1.904, 6.734, 5.728], [5.731, 1.367, 5.735], [5.716, 6.734, 5.727], [3.81, 5.395, 5.703], [3.81, 0.057, 5.664], [0.0, 5.378, 5.735], [-0.0, 0.019, 5.686], [3.81, 3.917, 7.51], [3.81, 9.454, 7.537], [7.619, 9.438, 7.574], [7.62, 4.076, 7.673], [1.906, 8.132, 7.607], [5.713, 8.132, 7.607], [5.772, 2.662, 7.717], [1.848, 2.661, 7.718], [3.81, 0.151, 9.296], [3.808, 5.201, 9.358], [-0.0, 10.784, 9.468], [1.958, 6.824, 9.54], [5.66, 6.822, 9.537], [0.001, 5.328, 9.69], [1.88, 1.318, 9.632], [5.74, 1.319, 9.631], [5.699, 4.158, 10.856], [1.924, 4.158, 10.855], [3.812, 7.275, 11.014], [3.81, 9.533, 11.216], [7.621, 9.249, 11.231], [5.714, 2.249, 11.805], [1.907, 2.247, 11.805], [5.697, 5.952, 12.101], [1.925, 5.953, 12.099], [1.893, 9.551, 12.28], [5.729, 9.548, 12.278], [7.62, 2.264, 12.999], [3.81, 2.267, 13.004], [3.81, 5.929, 13.408], [7.622, 5.942, 13.395], [1.912, 4.03, 13.304], [5.709, 4.03, 13.305], [5.718, 0.637, 13.482], [1.903, 0.638, 13.485], [7.62, 9.615, 13.598], [5.721, 7.715, 13.566], [1.9, 7.716, 13.566], [3.811, 9.613, 13.631], [3.809, 3.908, 14.624], [7.622, 3.915, 14.614], [7.619, 0.847, 14.818], [3.812, 0.844, 14.82], [3.812, 7.698, 14.885], [7.62, 7.709, 14.884], [5.716, 4.101, 15.912], [5.717, 0.714, 16.141], [5.716, 7.652, 16.164], [1.905, 4.104, 15.926], [1.904, 0.709, 16.137], [1.906, 7.661, 16.16], [3.81, 5.819, 16.155], [3.809, 2.443, 16.395], [3.811, 9.632, 16.121], [7.621, 5.823, 16.139], [7.622, 2.447, 16.389], [7.62, 9.64, 16.111], [1.904, 2.56, 17.645], [1.905, 9.571, 17.397], [1.903, 5.757, 17.536], [5.717, 2.587, 17.64], [5.717, 9.571, 17.398], [5.719, 5.732, 17.534], [3.814, 2.392, 18.982], [3.809, 9.568, 18.625], [3.813, 5.969, 18.934], [7.617, 2.392, 18.984], [7.622, 9.568, 18.623], [7.619, 5.971, 18.937], [1.905, 4.181, 19.199], [1.905, 0.576, 18.846], [1.905, 7.763, 18.857], [5.716, 4.181, 19.226], [5.716, 0.591, 18.841], [5.717, 7.752, 18.85], [7.606, 0.418, 20.186], [7.606, 7.992, 20.264], [7.618, 4.159, 20.436], [3.825, 0.42, 20.184], [3.826, 7.989, 20.262], [3.813, 4.159, 20.434], [1.906, 0.538, 21.423], [1.906, 7.941, 21.587], [1.906, 4.016, 21.715], [5.715, 0.542, 21.495], [5.715, 7.91, 21.665], [5.715, 4.09, 21.792], [7.603, 2.261, 21.736], [7.605, 9.639, 21.878], [7.575, 6.082, 21.613], [3.829, 2.261, 21.736], [3.827, 9.639, 21.877], [3.856, 6.079, 21.614]]}}], "notes_on_the_results": {"notes": ["in cell 3 the two interfaces together are rich in the semiconductor's anions, as the search could choose among a face's endings and add atoms; a real contact with fewer to draw on could have another barrier", "the search could add or remove atoms at the chemical potentials given, as if from a reservoir, and the interface energy includes what that gained; had the two crystals been their only source, with pure elements left over, the same cells would give 2.05 J/m², or less if those elements reacted in turn", "the calculated gap is 0.2 to 0.4 eV narrower than the measured one"]}, "run_times": ["structure search with the learned potential PET-MAD, 4 runs (102 to 205 atoms): 473 to 952 s each on 16 vCPUs (AMD EPYC, Intel Xeon).", "r²SCAN relaxation in our DFT code, 3 runs (102 to 205 atoms): 85 to 881 s each on 16 vCPUs (AMD EPYC).", "r²SCAN single point in our DFT code (102 atoms): 401 s on 16 vCPUs (AMD EPYC).", "r²SCAN single point in our DFT code (146 atoms): 187 s on 16 vCPUs (AMD EPYC).", "r²SCAN single point in our DFT code (205 atoms): 228 s on 60 vCPUs (AMD EPYC)."]}